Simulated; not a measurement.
{"formula": "Na2Ni2PaS4", "space_group": "C2/m", "property": "effective masses", "method": {"name": "r²SCAN without spin–orbit coupling or phonons, as the bare bands' conductivity masses, averaged over each edge's carriers at 300 K", "program": "The DFT code and BoltzTraP2 26.3.1", "known_error": "We have no test on magnets or on f bands, whose masses depend strongly on the functional."}, "notes": ["A carrier's mass is the harmonic mean over directions.", "The distance to the next band is the least at one k-point, among the states within 0.1 eV of the edge.", "The masses are averaged over magnetic domains.", "The moments are held in their order, which a real crystal may have lost at 300 K. Another order, even of nearly the same energy, can halve or double a heavy mass.", "In reality an actinide's 5f bands are much changed by spin–orbit coupling and by correlation, which are left out, so the figures for any edge that is made of them are only a rough guide.", "The remaining notes are on the crystal's structure and ground state.", "Few compounds of Pa have been made, so a missing competing phase is likelier than usual.", "r²SCAN's large moments can open a gap in a chalcogenide or pnictide of Fe, Co or Ni that is really a metal, as FeSe is, though a real gap may also be over twice as wide.", "r²SCAN can choose the wrong magnetic order, or give one to a crystal that really has none."], "caution": "Some of these results are doubtful; see the notes after them.", "values": {"electron_mass_mₑ": 2.0, "electron_masses_by_direction_mₑ": {"along b": 0.81, "at 14° from [101]": 6.0, "at 23° from [10−1]": 12}, "electron_density_of_states_mass_mₑ": 3.4, "effective_density_of_conduction_states_at_300_K_per_cm3": 1.6e+20, "distance_to_the_next_conduction_band_of_its_spin_eV": 0.36, "hole_mass_mₑ": 2.8, "hole_masses_by_direction_mₑ": {"at 6° from a": 2.0, "along b": 2.1, "at 6° from the normal to the ab plane": 12}, "hole_density_of_states_mass_mₑ": 7.6, "effective_density_of_valence_states_at_300_K_per_cm3": 5.3e+20, "distance_to_the_next_valence_band_of_its_spin_eV": 0.01}, "structure": {"cell": {"a": 13.633, "b": 3.773, "c": 7.163, "beta": 111.94}, "sites": [["Na", "4i", 0.1362, 0, 0.5683], ["Ni", "4i", 0.3168, 0, 1.0024], ["Pa", "2a", 0, 0, 0], ["S", "4i", 0.2088, 0, 0.1892], ["S", "4i", 0.4816, 0, 0.2532]], "relaxed_in": "r²SCAN", "starting_structure": "a calculated one from the Alexandria database"}, "ground_state": {"method": "r²SCAN", "program": "dft", "energy_above_hull_meV_per_atom": 53, "magnetic_order": "antiferromagnetic"}, "notes_on_the_results": {"notes": ["The gap of these bands, 0.19 eV, is well under HSE06's, 0.87, but HSE06 can overstate the gaps of such compounds, so either may be the nearer.", "The real crystal may be a metal, without these band edges.", "The magnetic cell is twice as large as the crystal's primitive cell. That folds the bands, so the next band can be the same one, brought from another wavevector."]}, "run_times": {"this_property": ["r²SCAN single point with band energies, 6 runs (18 atoms, 320 k-points, spin-polarised): from 94 s (bands at 267 k-points) to 3.4 min (bands at 296 k-points) on 16 vCPUs (Intel Xeon), summing to 13 min.", "BoltzTraP2, band interpolation and Boltzmann transport (18 atoms, 16 bands, 599 irreducible k-points): 9 s on 4 vCPUs (AMD EPYC).", "Together these used 3.5 vCPU-hours."]}}